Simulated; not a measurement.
{"formula": "Ca3Mn2Si4O14", "space_group": "C2/c", "property": "Bader charges", "method": {"name": "r²SCAN+U (U = 1.7 eV on Mn), with Bader's analysis of the density", "program": "our DFT code", "known_error": "In our tests on over 100 crystals, our DFT code's and VASP's mean charges of an element differed by 0.01 e in the median, and by about 0.3 e at most, in perchlorates, where our DFT code's match a calculation with all the electrons."}, "notes": ["Sites are numbered by element in the order of the structure's list, and are given only where an element's atoms differ by 0.05 e or more.", "A Bader charge is not an oxidation state: in a salt it's usually smaller, and in an alloy it also counts how the atoms share the space.", "Our own script averages the atoms' charges, and gives any maximum of the density on a bond between two like atoms of a non-metal or metalloid to those atoms.", "The remaining notes are on the crystal's structure and ground state.", "The measured crystal that matches it was made under high pressure, and may be only metastable at normal pressure.", "In our tests on oxides, the gap in r²SCAN with a U missed measured ones by 0.5 eV on average, and was about as often too wide as too narrow.", "r²SCAN+U can choose the wrong magnetic order, or give one to a crystal that really has none."], "caution": "The crystal's structure or ground state is in some doubt; see the notes after the results.", "values": {"mean_charges_e": {"Ca": 1.66, "Mn": 1.85, "Si": 3.31, "O": -1.57}, "charges_of_unlike_sites_e": {"O1": -1.55, "O2": -1.22, "O3": -1.6, "O4": -1.57, "O5": -1.7, "O6": -1.63, "O7": -1.7}, "mean_basin_volumes_Å3": {"Ca": 12.3, "Mn": 8.1, "Si": 2.8, "O": 14.8}}, "structure": {"cell": {"a": 16.909, "b": 7.645, "c": 10.04, "beta": 123.01}, "sites": [["Ca", "4e", 0, 0.342, 0.25], ["Ca", "8f", 0.1971, 0.0331, 0.459], ["Mn", "4a", 0, 0, 0], ["Mn", "4e", 0, 0.7859, 0.25], ["Si", "8f", 0.1265, 0.3414, 0.6452], ["Si", "8f", 0.1774, 0.2878, 0.1577], ["O", "8f", 0.0519, 0.4045, 0.6873], ["O", "8f", 0.0659, 0.0385, 0.7177], ["O", "8f", 0.0873, 0.2088, 0.4974], ["O", "8f", 0.1028, 0.1608, 0.0175], ["O", "8f", 0.1666, 0.4903, 0.0924], ["O", "8f", 0.1821, 0.289, 0.321], ["O", "8f", 0.2207, 0.2739, 0.8156]], "relaxed_in": "r²SCAN+U (U = 1.7 eV on Mn)", "starting_structure": "a measured one from the Crystallography Open Database"}, "ground_state": {"method": "r²SCAN+U", "program": "our DFT code", "energy_above_hull_meV_per_atom": 7, "magnetic_order": "ferromagnetic", "kind_of_order_is_decided_in_this_method": false}, "notes_on_the_results": {"notes": ["The remaining notes are on the crystal's structure and ground state.", "The magnetic order is undecided, since the lowest states are too close to rank with confidence."]}, "run_times": {"this_property": ["Our DFT code, r²SCAN+U single point with Bader charges (46 atoms, 128 k-points, spin-polarised): 2.1 min on 16 vCPUs (AMD EPYC)."]}}